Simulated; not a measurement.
{"formula": "CaSn2S5", "space_group": "Pmmn", "property": "relaxed structure and formation energy", "method": {"name": "r²SCAN+rVV10", "program": "dft", "known_error": "On layered crystals in our tests, it missed measured formation enthalpies by 0.08 eV per atom and volumes by 1.9% on average. Its competing phases and elements may have used any of our builds. Put on one zero, their energies agreed within 0.13 meV per atom in nine of ten, but about one magnetic run in fifty ended in another state."}, "notes": ["A learned potential took the relaxation's first steps, and DFT finished it. No distortion of lower symmetry was looked for, except any that an order of spins or orbitals brings, so the crystal may be unstable against one.", "The values with spin–orbit coupling rest on a further run, with no atom moved. All the others leave it out.", "The hull is built from a list of measured and predicted phases of these elements, in the same method. Most of those were relaxed by a learned potential and then loosely by DFT, which in a few left the potential's cell as it was.", "A label such as S1 counts that element's sites, in the structure's order.", "The formation energy is relative to fcc Ca, grey Sn and orthorhombic S₈.", "The gap in r²SCAN+rVV10 is typically 20 to 30% too narrow, by our tests."], "caution": "Some of these results are doubtful; see the notes after them.", "structure": {"origin_choice": 2, "cell": {"a": 3.815, "b": 17.381, "c": 6.462}, "sites": [["Ca", "2a", 0.25, 0.25, 0.0327], ["Sn", "4e", 0.25, 0.6245, 0.4892], ["S", "2b", 0.25, 0.75, 0.303], ["S", "4e", 0.25, 0.066, 0.6835], ["S", "4e", 0.25, 0.6396, 0.8456]], "relaxed_in": "r²SCAN+rVV10", "before_relaxation": {"source": "a calculated one from the Alexandria database", "space_group": "Pmmn", "origin_choice": 2, "cell": {"a": 3.845, "b": 18.355, "c": 6.619}, "sites": [["Ca", "2a", 0.25, 0.25, 0.0551], ["Sn", "4e", 0.25, 0.6316, 0.4726], ["S", "2b", 0.25, 0.75, 0.2799], ["S", "4e", 0.25, 0.0712, 0.6843], ["S", "4e", 0.25, 0.6455, 0.8241]]}}, "values": {"formation_energy_eV_per_atom": -0.888, "energy_above_hull_meV_per_atom": 125, "cohesive_energy_eV_per_atom": 3.95, "band_gap_eV": 1.58, "gap_is_direct": true, "least_direct_gap_eV": 1.58, "density_g_per_cm3": 3.39, "volume_Å3_per_atom": 26.78, "magnetic_order": "none", "formation_energy_with_spin_orbit_eV_per_atom": -0.885, "band_gap_with_spin_orbit_eV": 1.57, "least_direct_gap_with_spin_orbit_eV": 1.57, "dimensions_of_bonding": 2, "is_polar": false, "nearest_neighbours_Å": {"Sn–S": 2.32, "Ca–S": 2.82}, "neighbours": {"Ca": "6 S (4 at 2.82 and 2 at 2.89 Å) [CaS₆ trigonal prism]", "Sn": "4 S (1 at 2.32, 2 at 2.43 and 1 at 2.49 Å) [SnS₄ tetrahedron, angles 98 to 120°]", "S1": "2 Sn at 2.49 Å (122° apart) and 2 Ca at 2.89 Å", "S2": "2 Sn at 2.43 Å (103° apart)", "S3": "1 Sn at 2.32 Å and 2 Ca at 2.82 Å"}, "shortest_distances_of_other_pairs_Å": {"Ca–Ca": 3.81, "Sn–Sn": 3.81}, "lowest_mixture_of_other_formulas": [{"formula": "SnS2", "space_group": "P-3m1", "share_of_atoms": 0.75, "formation_energy_eV_per_atom": -0.521, "structure_is_from": "the Materials Project"}, {"formula": "CaS", "space_group": "Fm-3m", "share_of_atoms": 0.25, "formation_energy_eV_per_atom": -2.485, "structure_is_from": "the Materials Project"}], "energy_above_that_mixture_meV_per_atom": 125}, "notes_on_the_results": {"notes": ["In a separate calculation of its elastic constants at 0 K, a strain lowered the structure's energy, so it came out mechanically unstable. These values are for it undistorted.", "Through its 6 S, Ca shares faces with 2 Ca, and corners with 8 Sn. Through its 4 S, Sn shares corners with 4 Ca and 3 Sn (Sn–S–Sn 103 to 122°).", "The strongest bonds, judged by their lengths, form layers, and the shortest contact between those is Sn–S at 3.54 Å.", "Another structure of this formula, one from the Materials Project in space group Pbam, lies 48 meV per atom below the crystal. That structure has a formation energy of −0.935 eV per atom and 23.2 Å³ per atom, and is listed with 32 atoms in its primitive cell. On its own mesh of k-points, that structure's gap is 1.4 eV in r²SCAN+rVV10.", "No moments survive from a start with parallel spins.", "The band gap is direct, at Γ."]}, "run_times": {"relaxation_and_ground_state": ["The learned potential PET-MAD, first guess at the structure, which DFT may not use (16 atoms): 13 s on 4 vCPUs (Intel Xeon).", "r²SCAN+rVV10 single point, 2 runs (16 atoms): 12 s (16 k-points) and 21 s (20 k-points, spin-polarised) on 4 vCPUs (AMD EPYC).", "r²SCAN+rVV10 relaxation, 2 runs (16 atoms): 10 s (100 k-points, 2 steps) and 12 s (20 k-points, 8 steps) on 16 vCPUs (AMD EPYC).", "r²SCAN+rVV10 single point with band energies (16 atoms, 24 k-points, bands at 57 k-points): 12 s on 16 vCPUs (AMD EPYC).", "r²SCAN+rVV10 single point with band energies (16 atoms, 24 k-points, bands at 4 k-points): 13 s on 4 vCPUs (AMD EPYC).", "r²SCAN+rVV10+SOC single point with band energies (16 atoms, 16 k-points, bands at 11 k-points): 14 s on 16 vCPUs (AMD EPYC).", "Together these used 17 vCPU-minutes."]}}